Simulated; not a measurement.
{"material": "amorphous In₄₉Sn₃₇Si₁₄ oxide", "nominal_atomic_percent": {"In": 17.79, "O": 63.7, "Si": 5.08, "Sn": 13.43}, "how_its_cells_were_made": "The learned potential PET-MAD-S 1.6 cooled 6 melts of about 101 atoms (starting temperature 3400 to 4000 K) at 75 to 89 K/ps, with its pressure corrected to DFT's, to 45% of their starting temperature, and then to 300 K in a few ps. VASP, in r²SCAN+rVV10 without spin, then relaxed each glass's atoms and volume at 0 K. Springs kept the hot anions from pairing. So fast a quench leaves more disorder than a real glass has, and the composition may really crystallise or unmix.", "cells": 6, "density": {"method": "The volume that VASP's r²SCAN+rVV10 gave after the learned potential's quench.", "known_error": "It was 4% from the measured density (root mean square) in 45 oxide glasses and dense films.", "g_per_cm3": 6.14}, "thermal_conductivity": {"method": "Calculated by the harmonic theory of Allen and Feldman, in r²SCAN+rVV10 without spin, by our plane-wave PAW DFT code. That relaxed each cell's atoms again at its volume, to 0.003 eV/Å, and found its force constants by perturbation theory, at 500 eV and Γ. They were interpolated to 4×4×4 wavevectors, with the long-ranged forces of the Born charges. A mode's diffusivity sums its couplings to the others by the heat flux, and we gave that sum's delta function a Gaussian's standard deviation of 1.1 meV, which is four spacings of the lower half of the modes. The modes have Bose–Einstein statistics, and the structure is frozen at every temperature. Anharmonicity, the long free paths of sound waves, any electrons' heat and a film's interfaces are left out.", "known_error": "It usually reads low, and it failed its check on films. For about 55 bulk oxide glasses at room temperature, it gave a median 0.8 of the measured value, and 0.65 to 1.1 for eight in ten. About a quarter of those were measured as diffusivities, which we multiplied by our own heat capacities. For 19 oxide and nitride films the median was 0.8 too, but that range was 0.5 to 1.6, and it predicted the changes between one laboratory's films no better than assuming none. In–Zn and In–Ga–Zn oxides read 0.45 to 0.75, and no oxide of Hf or Zr could be checked. Other temperatures are nearly unchecked, and the cold values can be much lower still, as Si₃N₄'s was at 100 K.", "numerical_tests": "In tests on three to fourteen oxide cells each, other k-points, a higher cutoff or HSE06 moved the value at 300 K by under 2%. Twice the atoms moved Al₂O₃'s by 2%, and SiO₂'s by −1 ± 8%. VASP's force constants, with our own sum, agreed within 3% in two cells.", "cautions": ["Some of these results are doubtful; see the notes after them."], "at_300_k_w_per_m_k": 0.708, "its_standard_error_over_the_cells": 0.009, "by_cell_at_300_k_w_per_m_k": {"1": 0.743, "2": 0.714, "3": 0.704, "4": 0.679, "5": 0.694, "6": 0.717}, "thermal_diffusivity_at_300_k_mm2_per_s": 0.298, "by_temperature_w_per_m_k": {"100 K": 0.399, "150 K": 0.523, "200 K": 0.608, "250 K": 0.667, "300 K": 0.708, "400 K": 0.759, "500 K": 0.787, "600 K": 0.804}, "notes_on_the_results": {"cautions": ["In cell 2, some interpolated modes away from Γ are imaginary, and are left out."]}}, "minimum_thermal_conductivity": {"method": "Cahill and Pohl's formula, for comparison, with the speeds of sound from Voigt's averages of VASP's r²SCAN+rVV10 elastic constants. For those a learned potential proposed how the ions follow a strain.", "known_error": "For about 75 oxides and nitrides, the value at 300 K was a median 1.0 times the measured one, and 0.7 to 1.6 for eight in ten. Such cells' Young's moduli average about a fifth under the measured ones, so the speeds are probably a tenth low.", "longitudinal_and_transverse_speeds_km_per_s": [5.04, 2.58], "at_300_k_w_per_m_k": 0.92, "at_high_temperature_w_per_m_k": 1.0}, "thermodynamics": {"method": "Our harmonic sums over the same r²SCAN+rVV10 modes of our DFT code, at constant volume.", "known_error": "They weren't checked against measurements. They leave out anharmonicity, expansion, the glass transition and the configurational entropy.", "heat_capacity_j_per_g_k": {"100 K": 0.167, "150 K": 0.245, "200 K": 0.306, "250 K": 0.353, "300 K": 0.387, "400 K": 0.433, "500 K": 0.46, "600 K": 0.476}, "vibrational_entropy_at_300_k_j_per_k_and_mole_of_atoms": 20.1, "zero_point_energy_mev_per_atom": 70.3}, "vibrations": {"method": "Our sums over the same harmonic r²SCAN+rVV10 modes and Allen–Feldman diffusivities of our DFT code, with the cells pooled. A participation ratio is 1 where all atoms share a mode's energy equally.", "known_error": "They weren't checked against measurements. In four cells of various glasses, VASP's wavenumbers agreed within about 5 cm⁻¹ (root mean square). So small a cell describes the lowest band poorly, and overstates a localised mode's participation ratio.", "columns": ["per cent of the modes", "their mean diffusivity in mm²/s", "per cent of the conductivity at 300 K", "their mean participation ratio at Γ", "per cent of the infrared intensity at Γ, by the Born charges of every cell"], "by_wavenumber_per_cm": {"0 to 100": [9.8, 0.536, 23.5, 0.24, 1.3], "100 to 200": [19.6, 0.392, 33.2, 0.34, 6.2], "200 to 300": [16.4, 0.253, 16.7, 0.37, 11.8], "300 to 400": [11.4, 0.177, 7.3, 0.27, 13.9], "400 to 500": [12.0, 0.23, 8.5, 0.27, 20.9], "500 to 600": [12.2, 0.228, 7.3, 0.26, 17.0], "600 to 700": [8.8, 0.151, 2.9, 0.15, 8.3], "700 to 800": [3.6, 0.062, 0.4, 0.06, 3.7], "800 to 900": [2.5, 0.045, 0.1, 0.05, 5.4], "900 to 1000": [2.5, 0.051, 0.1, 0.06, 7.5], "1000 to 1100": [1.0, 0.049, 0.0, 0.04, 3.7], "1100 to 1200": [0.1, 0.015, 0.0, 0.02, 0.4]}}, "dielectric_response": {"method": "Perturbation theory in r²SCAN+rVV10 by our DFT code, on a shifted 2×2×2 mesh, with the ions' part from the harmonic modes at Γ. One soft mode can dominate that part in a cell, so these are medians over every cell.", "known_error": "These weren't themselves checked against measurements. In 356 oxide cells both constants were a median 2% above those of a method in VASP, whose static constant erred by about 25% against measured oxides. That one was 1.6 to 1.8 times too high for five of nine films with much La or Zr, and only 0.4 to 0.6 of the four highest measured constants, those of Nb₂O₅, SrTa₂O₆, LaLuO₃ and a bismuth borate.", "electronic_dielectric_constant": 4.01, "static_dielectric_constant": 13.8, "mean_born_charges_e": {"In": 3.31, "O": -2.03, "Si": 3.32, "Sn": 3.99}}, "run_times": ["r²SCAN+rVV10 relaxation, perturbation theory with a field and Allen–Feldman sums in our DFT code, 6 runs (99 to 102 atoms): 556 to 738 s each on 16 vCPUs (AMD EPYC)."]}